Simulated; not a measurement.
{"material": "amorphous In₁₇Sn₉Se₇₄", "family": "selector and phase-change alloys", "design": {"base": "Se", "second": "In", "second_percent": 17, "third": "Sn", "third_percent": 9, "fourth": null, "fourth_percent": 0}, "nominal_atomic_percent": {"In": 17.0, "Se": 74.0, "Sn": 9.0}, "method": "One cell of this glass, which learned potentials quenched from the melt and DFT then relaxed. One cell's values scatter about the glass's. The melts were cooled under a load, which was chosen to bring six trial glasses near their measured densities. So fast a quench leaves more disorder than a real glass has, and the composition may really crystallise or unmix. VASP then calculated the cells in r²SCAN+rVV10 at one k-point, without spin. A cell counts as relaxed if no force is over 0.15 eV/Å. A learned potential proposes how the ions follow a strain or a field, and directions in which it slides are pinned. That can leave one cell's modulus a fifth too high. The moduli are Voigt's averages, an upper bound. Neighbours are counted within 0.4 Å of the sum of their covalent radii but not across four-membered rings, and their means are over the atoms. The mean bond length averages each kind of bond's median. The formation energy is from the elements' crystals and molecules, whose runs had their own cutoff and k-meshes, with no correction. The electrons' responses are plain r²SCAN's. The spectrum is of independent electrons on a finer mesh, with the empty bands raised by HSE06's shift. Tauc's line is fitted where α is 100,000 to 400,000 per cm. The index is at 1550 nm, from that spectrum alone. The index leaves out the defects' absorption, below the Tauc gap or under 0.25 eV in r²SCAN. A nearly gapless cell's index can be a fifth from the others'.", "check_against_measurements": {"summary": "Against measurements on chalcogenide films and glasses, this method's mean error, and its root-mean-square error in a change, were: density 3% low and 4% (32 cases, and 1 with no value); Young's modulus 14% low and 20% (32 cases); index 7% high and 11% (18 cases); dielectric constant κ 4% high and 24% (8 cases, and 2 with no value); Tauc gap 22% low and 29% (27 cases). Over amorphous materials of all sorts, they were 1% high and 2% for 50 bond lengths, and 1% high and 13% for 53 coordination numbers. Between like materials the Tauc gap did no better than predicting no change. There were too few cases to judge dielectric constant κ. No formation energy or thermal conductivity was compared.", "properties": {"density": {"bar": "met", "least_change_taken_as_resolved": "10%"}, "Young's modulus": {"bar": "missed, with an error in a change of 20%, against a bar of 13% and 44% for predicting no change", "least_change_taken_as_resolved": "22%"}, "refractive index": {"bar": "missed, with an error in a change of 11%, against a bar of 3.5% and 22% for predicting no change", "least_change_taken_as_resolved": "13%"}, "mean bond length": {"bar": "missed, with an error in a change of 2.7% among films, against a bar of 2% and 22% for predicting no change", "least_change_taken_as_resolved": "4%"}, "mean coordination number": {"bar": "missed, with an error in a change of 13% (15% among films), against a bar of 10% and 69% for predicting no change", "least_change_taken_as_resolved": "17%"}}, "failed": {"Tauc gap, between like materials": "an error in a change of 29%, against a bar of 9% and 24% for predicting no change"}}, "atoms_in_the_cell": {"In": 16, "Se": 72, "Sn": 9}, "density_g_per_cm3": 5.136, "youngs_modulus_gpa": 25.067, "mean_coordination": 3.052, "mean_bond_length_angstrom": 2.622, "formation_energy_ev_per_atom": -0.276, "bulk_modulus_gpa": 20.262, "shear_modulus_gpa": 9.687, "failures": [], "structure_from_the_learned_potential": {"cubic_cell_side_angstrom": 13.931, "positions_angstrom": {"In": [[2.974, 2.241, 13.007], [13.346, 2.124, 12.624], [10.792, 12.247, 4.992], [4.288, 6.794, 11.948], [4.2, 9.515, 0.891], [13.127, 12.099, 11.281], [4.761, 11.283, 6.924], [6.577, 3.77, 12.614], [11.803, 1.812, 9.276], [5.808, 13.509, 12.914], [6.42, 0.869, 3.472], [5.036, 1.275, 6.741], [0.737, 3.469, 2.114], [6.888, 4.417, 5.577], [12.44, 8.613, 11.967], [2.637, 7.597, 8.708]], "Se": [[4.799, 2.282, 11.192], [11.587, 0.242, 11.448], [6.587, 8.568, 0.76], [11.376, 0.74, 4.056], [8.025, 0.652, 10.279], [10.656, 5.604, 10.358], [13.882, 3.225, 10.119], [2.886, 2.842, 7.829], [11.936, 7.384, 3.032], [2.649, 5.412, 10.446], [12.088, 4.104, 5.639], [6.07, 8.438, 4.31], [1.699, 1.705, 9.524], [0.165, 12.524, 3.578], [1.17, 4.057, 13.573], [4.556, 1.003, 0.851], [13.796, 10.51, 13.285], [6.493, 12.782, 10.216], [10.386, 12.746, 7.51], [11.377, 12.81, 0.529], [12.547, 13.664, 7.743], [10.127, 8.875, 5.604], [11.676, 6.005, 1.229], [6.501, 5.713, 10.745], [9.596, 7.553, 3.769], [9.47, 10.865, 11.068], [4.334, 9.0, 10.344], [1.226, 0.25, 13.006], [9.352, 11.111, 3.052], [5.487, 6.069, 3.844], [7.443, 11.571, 13.566], [0.625, 6.19, 7.516], [5.508, 12.39, 2.978], [0.943, 7.042, 2.38], [12.543, 5.951, 11.703], [4.508, 4.967, 0.098], [0.151, 3.102, 6.234], [6.655, 2.997, 7.934], [8.343, 1.397, 1.815], [11.251, 2.548, 0.177], [1.532, 12.17, 10.117], [1.798, 1.428, 3.179], [11.217, 7.516, 7.14], [8.231, 6.135, 7.164], [0.556, 8.685, 10.064], [7.695, 0.129, 5.737], [8.905, 7.362, 12.253], [10.059, 3.405, 10.769], [6.903, 10.06, 7.907], [3.786, 11.57, 13.175], [3.535, 13.245, 5.428], [8.294, 4.735, 0.474], [4.949, 2.757, 4.476], [10.312, 8.559, 13.628], [13.502, 7.897, 6.388], [6.478, 11.221, 4.807], [1.714, 13.451, 6.907], [8.199, 9.027, 10.607], [2.284, 8.215, 3.958], [11.537, 10.234, 10.01], [2.71, 9.666, 6.873], [2.792, 10.242, 2.957], [13.02, 10.889, 4.854], [10.542, 3.339, 7.328], [8.84, 3.843, 3.975], [11.956, 3.658, 2.093], [0.896, 5.272, 3.944], [11.368, 10.734, 1.695], [4.439, 6.242, 7.211], [2.48, 8.05, 13.463], [4.638, 13.293, 8.811], [7.973, 1.304, 12.596]], "Sn": [[8.892, 12.971, 1.127], [9.51, 1.898, 5.407], [0.025, 0.676, 5.157], [2.211, 10.009, 11.602], [4.738, 4.366, 9.222], [0.43, 10.797, 7.864], [2.407, 13.208, 1.408], [6.476, 7.846, 6.802], [6.389, 6.113, 1.401]]}}, "structure_relaxed_by_dft": {"cubic_cell_side_angstrom": 14.057, "positions_angstrom": {"In": [[3.101, 2.419, 13.202], [13.541, 2.192, 12.762], [10.968, 12.357, 5.087], [4.415, 7.076, 12.213], [3.91, 9.621, 0.814], [13.156, 12.433, 11.019], [4.812, 11.402, 7.124], [6.637, 3.852, 12.731], [11.962, 1.97, 9.398], [5.889, 13.545, 13.132], [6.441, 0.863, 3.697], [5.037, 1.354, 6.99], [0.709, 3.576, 2.166], [6.946, 4.351, 5.753], [12.464, 8.979, 11.609], [2.838, 7.702, 8.743]], "Se": [[4.88, 2.4, 11.292], [11.664, 0.429, 11.615], [6.174, 8.368, 0.192], [11.477, 0.711, 4.087], [8.014, 0.736, 10.476], [10.183, 5.7, 10.399], [14.055, 3.38, 10.222], [2.946, 3.006, 7.988], [11.858, 7.193, 3.134], [2.798, 5.629, 10.618], [12.392, 4.224, 5.698], [6.208, 8.647, 4.318], [1.812, 1.904, 9.743], [0.131, 12.476, 3.421], [1.141, 4.147, 13.716], [4.521, 0.881, 0.879], [13.771, 10.826, 13.088], [6.568, 12.912, 10.449], [10.396, 13.357, 7.497], [11.348, 12.884, 0.746], [12.663, 13.813, 8.033], [10.447, 8.758, 5.714], [11.678, 5.796, 1.333], [6.605, 5.878, 10.914], [9.966, 6.679, 4.692], [9.458, 11.015, 11.48], [4.319, 9.216, 10.467], [1.4, 0.388, 12.79], [9.34, 11.173, 3.258], [5.783, 6.133, 3.857], [7.445, 11.554, 13.884], [0.964, 6.242, 7.462], [5.566, 12.507, 3.082], [1.043, 7.035, 2.417], [12.352, 6.37, 10.758], [4.492, 4.932, 0.114], [0.157, 2.916, 6.197], [6.74, 3.041, 8.146], [8.354, 1.352, 1.989], [11.468, 2.331, 0.281], [1.524, 12.257, 10.015], [1.798, 1.392, 2.973], [11.822, 8.153, 7.485], [8.37, 6.224, 7.088], [0.542, 8.688, 10.015], [7.637, 0.16, 6.021], [9.013, 7.387, 12.492], [10.118, 3.458, 10.998], [7.025, 10.132, 8.008], [3.784, 11.684, 13.159], [3.555, 13.477, 5.678], [8.341, 4.774, 0.496], [4.95, 2.799, 4.676], [10.729, 8.36, 13.588], [13.926, 7.921, 6.329], [6.516, 11.323, 4.947], [1.516, 13.661, 6.844], [8.274, 9.152, 10.858], [3.071, 7.87, 3.355], [11.331, 10.684, 9.911], [2.801, 9.773, 6.881], [2.869, 10.207, 3.082], [13.129, 10.944, 4.84], [10.755, 3.432, 7.417], [8.892, 3.624, 4.179], [12.045, 3.498, 2.229], [0.858, 5.317, 4.049], [11.167, 10.733, 1.71], [4.644, 6.323, 7.255], [2.217, 8.162, 13.47], [4.727, 13.405, 8.987], [8.012, 1.259, 12.823]], "Sn": [[8.829, 13.033, 1.305], [9.689, 1.729, 5.728], [0.099, 0.625, 4.836], [2.054, 10.134, 11.628], [4.837, 4.497, 9.399], [0.455, 10.746, 7.844], [2.284, 13.258, 1.065], [6.602, 7.977, 6.794], [6.378, 6.087, 1.388]]}}, "run_times": ["melt and quench on a learned NEP in LAMMPS, and an anneal on PET-MAD-S 1.6, 6 runs (97 to 103 atoms): 802 to 2,134 s each on 4 vCPUs (AMD EPYC, Intel Xeon).", "r²SCAN+rVV10 relaxation in VASP, 6 runs (97 to 103 atoms): 602 to 1,675 s each on 16 vCPUs (AMD EPYC, Intel Xeon).", "r²SCAN response to a field in VASP, 3 runs (97 to 103 atoms): 2,362 to 4,055 s each on 16 vCPUs (AMD EPYC).", "r²SCAN+rVV10 force constants in VASP, 3 runs (97 to 103 atoms): 637 to 1,318 s each on 16 vCPUs (AMD EPYC).", "r²SCAN+rVV10 elastic constants in VASP, 6 runs (97 to 103 atoms): 803 to 1,489 s each on 16 vCPUs (AMD EPYC, Intel Xeon).", "HSE06 levels in VASP, 4 runs (97 to 103 atoms): 237 to 304 s each on 16 vCPUs (AMD EPYC).", "r²SCAN optical spectrum in VASP, 4 runs (97 to 103 atoms): 457 to 868 s each on 16 vCPUs (AMD EPYC).", "r²SCAN response to a field in VASP, with no result: 234 s on 16 vCPUs (AMD EPYC)."]}